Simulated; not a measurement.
{"formula": "Fe3OF5", "space_group": "Pmn2_1", "property": "effective masses", "method": {"name": "r²SCAN+U without spin–orbit coupling or phonons, as the bare bands' conductivity masses, averaged over each edge's carriers at 300 K", "program": "The DFT code and BoltzTraP2 26.3.1"}, "notes": ["A carrier's mass is the harmonic mean over directions.", "The distance to the next band is the least at one k-point, among the states within 0.1 eV of the edge.", "The moments are held in their order, which a real crystal may have lost at 300 K. Another order, even of nearly the same energy, can halve or double a heavy mass.", "Values are capped at 50 mₑ. A heavier mass is only rough, and the interpolation's noise can make it far too light.", "These masses can depend strongly on the U, and with the same U two codes differed by a quarter in one of our tests. Real carriers in such a crystal may hop as small polarons, which are left out.", "Coordinates of k are in the reciprocal axes of the conventional cell.", "The remaining notes are on the crystal's structure and ground state.", "In our tests on five chlorides and bromides, the gap in r²SCAN with a U was up to 1.5 eV too narrow. We have tested no fluoride, whose gap may be several eV too narrow.", "r²SCAN+U can choose the wrong magnetic order, or give one to a crystal that really has none."], "caution": "Some of these results are doubtful; see the notes after them.", "structure": {"cell": {"a": 3.149, "b": 4.748, "c": 14.194}, "sites": [["Fe", "2a", 0, 0.2107, 0], ["Fe", "2a", 0, 0.2315, 0.3489], ["Fe", "2a", 0, 0.2672, 0.6774], ["O", "2a", 0, 0.9485, 0.4466], ["F", "2a", 0, 0.5294, 0.2465], ["F", "2a", 0, 0.5412, 0.9166], ["F", "2a", 0, 0.569, 0.576], ["F", "2a", 0, 0.9491, 0.1093], ["F", "2a", 0, 0.9608, 0.7729]], "relaxed_in": "r²SCAN+U (U = 2.5 eV on Fe)", "starting_structure": "a calculated one from the Alexandria database"}, "values": {"electron_mass_mₑ": 33, "electron_masses_by_direction_mₑ": {"along a": 16, "along b": 37, "along c": "over 50"}, "electron_density_of_states_mass_mₑ": 16, "effective_density_of_conduction_states_at_300_K_per_cm3": 1.5e+21, "conduction_bottom_at": "zone-boundary point k = (0.5, 0.5, 0.5)", "distance_to_the_next_conduction_band_of_its_spin_eV": 0.02, "hole_mass_mₑ": 10, "hole_masses_by_direction_mₑ": {"along a": 3.4, "along b": "over 50", "along c": "over 50"}, "hole_density_of_states_mass_mₑ": 13, "effective_density_of_valence_states_at_300_K_per_cm3": 1.1e+21, "valence_top_at": "zone-boundary point k = (0.5, 0.5, 0)", "distance_to_the_next_valence_band_of_its_spin_eV": 0.21}, "ground_state": {"method": "r²SCAN+U", "program": "dft", "energy_above_hull_meV_per_atom": 23, "magnetic_order": "antiferromagnetic"}, "notes_on_the_results": {"notes": ["The conduction band comes within 0.02 eV of its bottom at the zone-boundary point k = (0.5, 0.5, 0) too.", "Electrons, whose edge lies at the zone-boundary point k = (0.5, 0.5, 0.5): 15.7 mₑ along a, 37.2 along b and over 100000 along c, with a harmonic mean of 33.2. Their band comes within 0.02 eV of that edge at the zone-boundary point k = (0.5, 0.5, 0), where the gap counts as direct. Their density-of-states mass, with all bands and valleys, is 15.5 mₑ. At the edge's own wavevector, the next band of its spin lies 0.08 eV higher. Among the states within 0.1 eV of the edge, that vertical distance falls to about 0.02 eV.", "Holes, whose edge lies at the zone-boundary point k = (0.5, 0.5, 0): 3.35 mₑ along a, 3300 along b and over 100000 along c, with a harmonic mean of 10.0. Their density-of-states mass, with all bands and valleys, is 12.8 mₑ. At the edge's own wavevector, the next band of its spin lies 0.24 eV lower. Among the states within 0.1 eV of the edge, that vertical distance falls to about 0.21 eV.", "HSE06 puts the valence top at zone-boundary point k = (0.5, 0.5, 0.5), so the holes' masses may differ from these.", "The gap of these bands, 0.71 eV, is well under HSE06's, 1.23, but HSE06 can overstate the gaps of such compounds, so either may be the nearer.", "The remaining notes are on the crystal's structure and ground state.", "Another structure of this formula, one from the Materials Project in space group C2/m, lies 9 meV per atom below the crystal.", "In rougher runs, whose k-points may differ, another magnetic order lies only 3.4 meV per Fe above the one that is given, and has a gap in r²SCAN+U that is about 0.4 eV wider."], "on_the_method": {"known_error": "We have no test on magnets or on bands as narrow as its electrons' and holes', whose masses depend strongly on the functional and the U, and whose real carriers often hop as small polarons."}}, "run_times": {"this_property": ["r²SCAN+U single point with band energies, 5 runs (18 atoms, 192 k-points, spin-polarised): from 28 s (bands at 2 k-points) to 1.8 min (bands at 320 k-points) on 16 vCPUs (AMD EPYC), summing to 4.9 min.", "BoltzTraP2, band interpolation and Boltzmann transport (18 atoms, 8 bands, 206 irreducible k-points): 6 s on 4 vCPUs (Intel Xeon).", "Together these used 78 vCPU-minutes."]}}